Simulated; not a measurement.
{"formula": "TiMnNi2Ir2Al2", "space_group": "P-4m2", "property": "Mössbauer parameters", "of": {"nucleus": "193Ir"}, "method": {"name": "r²SCAN", "program": "dft", "known_error": "These runs use the DFT code's usual PAW data, as the ground state did."}, "notes": ["The hyperfine field rests on the calculated magnetic order, leaves out its orbital and dipolar parts, which can be as large, and isn't given as a value. It has hardly been tested at this nucleus, and may be several times off.", "Spin–orbit coupling is left out, which can move the gradients at and beside Ir. In our tests it moved some heavy elements' by next to nothing, and Bi's in Bi₂Se₃ by over half.", "The gradients are those of the magnetic state, whose order, uneven filling of the orbitals or slight distortion can give a site a gradient or an asymmetry that the structure's symmetry forbids.", "The remaining notes are on the crystal's structure and ground state.", "r²SCAN can give a metal moments that are too large, or that the real one lacks, and can choose the wrong order."], "caution": "The crystal's structure or ground state is in some doubt; see the notes after the results.", "values": {"sites": {"Ir": {"isomer_shift_mm_per_s": 1.11, "quadrupole_splitting_mm_per_s": -1.14, "Vzz_1e21_V_per_m2": -7.28, "asymmetry": 0.34, "Vzz_axis": "at right angles to c", "contact_hyperfine_field_T": null}}}, "structure": {"cell": {"a": 4.075, "c": 6.388}, "sites": [["Ti", "1a", 0, 0, 0], ["Mn", "1c", 0.5, 0.5, 0.5], ["Ni", "2g", 0, 0.5, 0.2576], ["Ir", "2g", 0, 0.5, 0.7557], ["Al", "1b", 0.5, 0.5, 0], ["Al", "1d", 0, 0, 0.5]], "relaxed_in": "r²SCAN", "starting_structure": "a calculated one from the Open Quantum Materials Database"}, "ground_state": {"method": "r²SCAN", "program": "dft", "energy_above_hull_meV_per_atom": 33, "magnetic_order": "ferromagnetic", "kind_of_order_is_decided_in_this_method": false}, "notes_on_the_results": {"notes": ["The parameters are for atoms at rest. Velocities are for the γ ray of 73 keV. The splitting has the sign of eQVzz, for the ground level's tabulated quadrupole moment Q of +751 mb (Stone, IAEA, INDC(NDS)-0833, 2021).", "At Ir the calculation gives a contact hyperfine field of +11.1 T, counted as positive along the crystal's net spin moment.", "By Löwdin's projections in the DFT code, Ir's d orbitals hold 8.15 electrons, and dxy + dx²−y² − (dxz + dyz)/2 − dz² is −0.02, with z along the axis of Vzz. These counts move charge from anions to cations, so they compare only between sites with like neighbours, and to about 0.03 electron. A positive imbalance makes Vzz more positive, but uneven p orbitals, which aren't counted, often outweigh it.", "The isomer shift is against Ir metal, from the density at the nucleus by a straight line that is fitted to the measured shifts of 7 sites. So few sites make the known error itself unsure, and five of them are complex ions, which we calculated in salts of our own choice.", "The remaining notes are on the crystal's structure and ground state.", "The magnetic order is undecided, since the lowest states are too close to rank with confidence."]}, "run_times": {"this_property": ["r²SCAN single point with electric field gradients (8 atoms, 3,528 k-points, spin-polarised): 3.0 min on 4 vCPUs (Intel Xeon).", "r²SCAN single point with electric field gradients on a coarser k-mesh as a check (8 atoms, 1,694 k-points, spin-polarised): 68 s on 4 vCPUs (Intel Xeon).", "r²SCAN single point (8 atoms, 800 k-points, spin-polarised): 90 s on 4 vCPUs (AMD EPYC).", "Together these used 22 vCPU-minutes."]}}